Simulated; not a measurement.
{"formula": "La2Mo3O12", "space_group": "C2/c", "property": "lattice thermal conductivity", "of": {"temperature_K": 600}, "method": {"name": "the phonons' Boltzmann equation with three-phonon, four-phonon and isotope scattering, and wave-like tunnelling between branches, on forces from r²SCAN", "program": "The DFT code, phono3py 4.13 and FourPhonon 1.3, with our own scripts for the force constants", "known_error": "In our test of r²SCAN near 300 K on 7 crystals with such strongly damped phonons, it was typically a factor of 1.4 from the measured value, and mostly too low."}, "notes": ["The crystal is taken as perfectly ordered, and any mixing of its elements on one kind of site, as in a solid solution, would usually lower the conductivity, and greatly if their masses differ widely.", "The conductivity is a mean over directions, for the perfect lattice as it is at 0 K, whether or not that survives to this temperature.", "The force constants were fitted to the forces in 70 randomly displaced supercells, with Born charges found by perturbation theory with r²SCAN.", "The strongest bonds set the cubic forces' share, which says little of a loosely held atom.", "The carriers' medians are weighted by the heat that each mode carries, and that of the free path needn't be the product of the other two. These medians follow whichever modes still carry the heat, so more scattering can raise them.", "Branches are counted from the lowest at each wavevector.", "The phonons' mesh has 126 wavevectors, and a listed mode's share of the heat is that of all its equivalent wavevectors together. The modes nearest Γ also stand for the longer waves that the mesh misses, so their shares, and those of the lowest frequencies, depend on the mesh. The four-phonon rates are sampled at random, so the lifetime and share of a mode that is scattered mostly that way can be far off.", "Tunnelling between branches is in the conductivity, and is left out of the shares of the heat and of the medians.", "An element's sites are numbered in the order in which the structure lists them.", "Wavevectors q are in the reciprocal axes of the conventional cell.", "The remaining notes are on the crystal's structure and ground state.", "In a wide-gap oxide of Ti, V, Nb, Ta, Mo or W, the gap in r²SCAN is typically 0 to 15% below the measured edge of absorption, by our tests."], "caution": "Some of these results are doubtful; see the notes after them.", "structure": {"cell": {"a": 7.594, "b": 11.909, "c": 12.035, "beta": 108.26}, "sites": [["La", "8f", 0.1706, 0.1236, 0.0908], ["Mo", "4e", 0, 0.8751, 0.25], ["Mo", "8f", 0.1656, 0.3708, 0.5746], ["O", "8f", 0.0169, 0.447, 0.9007], ["O", "8f", 0.0621, 0.2748, 0.4616], ["O", "8f", 0.1203, 0.2036, 0.8797], ["O", "8f", 0.157, 0.0442, 0.4576], ["O", "8f", 0.1622, 0.0385, 0.7168], ["O", "8f", 0.232, 0.1978, 0.291]], "relaxed_in": "r²SCAN", "starting_structure": "a calculated one from the Materials Project"}, "values": {"conductivity_W_per_m_K": 1.1, "conductivity_by_axis_W_per_m_K": {"a": 1.2, "b": 1.0, "c": 0.98}, "isotopically_pure_conductivity_W_per_m_K": 1.1, "conductivity_in_100_nm_grains_W_per_m_K": 1.0, "conductivity_by_axis_within_one_100_nm_grain_W_per_m_K": {"a": 1.1, "b": 1.0, "c": 0.94}, "frequency_below_which_heat_is_carried_in_100_nm_grains_cm-1": {"50%": 46, "90%": 355}, "percent_of_heat_by_the_lowest_three_branches_in_100_nm_grains": 53, "lattice_thermal_diffusivity_mm2_per_s": 0.42, "isochoric_heat_capacity_MJ_per_m3_K": 2.49, "heat_carriers": {"median_free_path_nm": 4.5, "median_speed_km_per_s": 2.0, "median_lifetime_ps": 2.2, "percent_of_heat_capacity_that_carries_half_the_heat": 0.61}, "frequency_below_which_heat_is_carried_cm-1": {"50%": 44, "90%": 335}, "percent_of_heat_by_frequency_cm-1": {"0 to 100": 74, "100 to 200": 9, "200 to 300": 5, "300 to 400": 5, "400 to 500": 0, "500 to 600": 0, "600 to 700": 0, "700 to 800": 2, "over 800": 4}, "percent_of_heat_by_branch": {"1": 25, "2": 22, "3": 11, "4": 3, "5": 2, "6": 2, "7 to 102": 35}, "modes_that_carry_the_most_heat": [{"branch": 1, "at": "q = (0, 0, 1/3)", "equivalent_wavevectors": 2, "frequency_cm-1": 21, "speed_km_per_s": 2.5, "lifetime_ps": 16, "percent_of_heat": 5.4}, {"branch": 1, "at": "q = (1/7, 0, 0)", "equivalent_wavevectors": 2, "frequency_cm-1": 14, "speed_km_per_s": 2.2, "lifetime_ps": 29, "percent_of_heat": 4.7}, {"branch": 3, "at": "q = (1/7, 0, 0)", "equivalent_wavevectors": 2, "frequency_cm-1": 33, "speed_km_per_s": 4.5, "lifetime_ps": 5.5, "percent_of_heat": 3.9}, {"branch": 2, "at": "q = (1/7, 0, 0)", "equivalent_wavevectors": 2, "frequency_cm-1": 17, "speed_km_per_s": 2.5, "lifetime_ps": 15, "percent_of_heat": 3.1}, {"branch": 2, "at": "q = (1/7, 0, −1/3)", "equivalent_wavevectors": 2, "frequency_cm-1": 26, "speed_km_per_s": 2.9, "lifetime_ps": 5.6, "percent_of_heat": 2.6}, {"branch": 2, "at": "q = (1/7, 1/3, 0)", "equivalent_wavevectors": 4, "frequency_cm-1": 27, "speed_km_per_s": 2.4, "lifetime_ps": 4.9, "percent_of_heat": 2.5}, {"branch": 2, "at": "q = (0, 0, 1/3)", "equivalent_wavevectors": 2, "frequency_cm-1": 23, "speed_km_per_s": 2.4, "lifetime_ps": 7.4, "percent_of_heat": 2.3}, {"branch": 1, "at": "q = (0, 1/3, 0)", "equivalent_wavevectors": 2, "frequency_cm-1": 21, "speed_km_per_s": 2.3, "lifetime_ps": 7.5, "percent_of_heat": 2.3}], "heat_capacity_weighted_anharmonic_linewidth_percent_of_frequency": 7.3, "cubic_forces_at_classical_thermal_displacements_percent_of_harmonic": 20, "four_phonon_percent_of_heat_carrying_phonons_scattering": 22, "tunnelling_percent_of_conductivity": 56}, "ground_state": {"method": "r²SCAN", "program": "dft", "energy_above_hull_meV_per_atom": 0, "magnetic_order": "none"}, "notes_on_the_results": {"notes": ["The conductivity would be 16% higher without four-phonon scattering, and unchanged in the relaxation-time approximation.", "Our own correction for the longest sound waves, which phono3py's mesh samples poorly, gives 7% of the conductivity.", "The grains' walls are taken to scatter every phonon. The conductivity in grains includes 0.60 W/(m K) of tunnelling, which was calculated again with the walls' scattering added to the modes' widths. The values by axis within one grain include tunnelling.", "Tunnelling isn't calculated again for the mean values without four-phonon scattering and with one isotope of each element, but is held at 0.60 W/(m K).", "By the fitted force constants, the lowest optical mode at Γ is 46 cm⁻¹, moving the atoms mostly along a, with 47% of its kinetic energy on La, 33% on Mo (31% on Mo2) and 20% on O; and the lowest mode of the waves that double the cell, at q = (0, 0, 1/2), is 30 cm⁻¹, moving the atoms mostly along a, with 38% of its kinetic energy on La, 38% on Mo (27% on Mo2 and 11% on Mo1) and 24% on O. Under 40 cm⁻¹ the fit can be off by tens of cm⁻¹, and can hide a weak instability. A mode can be low because its atoms are heavy, so these shares needn't show which atom is held most loosely.", "At 600 K its phonons are strongly damped. Heat then also shifts their frequencies, which is left out, and can change the value by a third or more.", "A separate calculation of its harmonic spectrum, by frozen waves, found no imaginary mode at its own wavevectors."]}, "run_times": {"this_property": ["Drawing of randomly displaced supercells: 4 s on 4 vCPUs (AMD EPYC).", "r²SCAN single point, 63 runs: from 16 s (102 atoms, 1 k-point) to 3.5 min (136 atoms, 2 k-points) on 4 vCPUs, summing to 51 min.", "r²SCAN single point, 4 runs (170 atoms, 2 k-points): 3 to 4 s each on one H100 GPU, summing to 14 s.", "r²SCAN single point, 7 runs (170 atoms): from 9 s (1 k-point) to 32 s (2 k-points) on 16 vCPUs, summing to 2.1 min.", "r²SCAN DFPT permittivity and Born charges with their ground state (34 atoms, 18 k-points, further k-points of its own for the field's response): 98 s on 4 vCPUs (Intel Xeon 6975P-C).", "phono3py and FourPhonon, phonon Boltzmann transport with three-phonon scattering and randomly sampled four-phonon processes, after a fit of force constants to given forces (34 atoms, 126 three-phonon q-points): 13 min on 16 vCPUs (AMD EPYC).", "Together these used 7.6 vCPU-hours and 14 s of an H100."]}}